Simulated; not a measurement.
{"formula": "HfZr2N4", "space_group": "Cmcm", "property": "spin–orbit splittings at the band edges", "method": {"name": "r²SCAN with spin–orbit coupling", "program": "dft", "known_error": "In our tests on 11 semiconductors with no atom heavier than tellurium, r²SCAN's split-off energies were typically 5% under the measured ones (in Carrier and Wei, arXiv:cond-mat/0403409), while its gaps are usually too narrow, and its spin splittings have had only one test against measurement (Sakano et al., arXiv:1205.3005)."}, "notes": ["The bands, and so the gap, were made self-consistent with spin–orbit coupling, with no atom moved.", "The crystal has an inversion, which with time reversal keeps every level twofold, so no band's spins are split.", "Coordinates of k are in the reciprocal axes of the conventional cell."], "caution": "The crystal's structure or ground state is in some doubt; see the notes after the results.", "structure": {"cell": {"a": 3.112, "b": 10.432, "c": 10.482}, "sites": [["Hf", "4c", 0, 0.1163, 0.25], ["Zr", "8f", 0, 0.3686, 0.0742], ["N", "4a", 0, 0, 0], ["N", "4c", 0, 0.4769, 0.25], ["N", "8f", 0, 0.271, 0.6224]], "relaxed_in": "r²SCAN", "starting_structure": "a calculated one from the Alexandria database"}, "values": {"r²SCAN_gap_without_the_coupling_eV": 0.26, "r²SCAN_gap_with_the_coupling_eV": 0.26, "valence_top_at": "Γ", "conduction_bottom_at": "near k = (0, 0.69, 0)", "valence_spin_splitting_meV": 0, "valence_spin_splitting_coefficient_α_eV_Å": 0, "conduction_spin_splitting_meV": 0, "conduction_spin_splitting_coefficient_α_eV_Å": 0}, "ground_state": {"method": "r²SCAN", "program": "dft", "energy_above_hull_meV_per_atom": 59, "magnetic_order": "none"}, "notes_on_the_results": {"notes": ["Without the coupling, neither edge is a threefold level that lies clear of the other bands, so no split-off energy is given.", "The remaining notes are on the crystal's structure and ground state.", "In r²SCAN, a gap as narrow as this crystal's is often half the real one, or less."]}, "run_times": {"this_property": ["r²SCAN+SOC single point with band energies (14 atoms, 80 k-points, with a search for the band edges over many further k-points): 14 s on 16 vCPUs (AMD EPYC)."]}}